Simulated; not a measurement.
{"formula": "CuV6O15", "space_group": "P1", "property": "a calculation that gave no result", "of": {"calculation": "a switching path"}, "method": {"name": "a switching path, for the crystal as relaxed in r²SCAN+U (U = 1 eV on V)", "program": "The DFT code for the ground state"}, "notes": ["The remaining notes are on the crystal's structure and ground state.", "r²SCAN binds monovalent Cu in oxides too weakly against divalent Cu and the metal, by about 0.1 eV for each Cu atom in our test against measurement. So it makes Cu₂O unstable against CuO and Cu, though the real one is stable.", "r²SCAN+U can choose the wrong magnetic order, or give one to a crystal that really has none.", "A U can give moments to a compound with one d electron that really has none, as it does the metal SrVO₃, and VO₂, whose ions really pair."], "caution": "The crystal's structure or ground state is in some doubt; see the notes after the results.", "structure": {"cell": {"a": 7.199, "b": 7.858, "c": 10.101, "alpha": 106.66, "beta": 90.17, "gamma": 103.11}, "sites": [["Cu", "1a", 0.0036, -0.0113, 0.0072], ["Cu", "1a", 0.4682, 0.1244, 0.7134], ["V", "1a", 0.1053, 0.4148, 0.2491], ["V", "1a", 0.1327, 0.4994, 0.9384], ["V", "1a", 0.2192, 0.8644, 0.2363], ["V", "1a", 0.3355, 0.3198, 0.4763], ["V", "1a", 0.414, 0.6646, 0.7562], ["V", "1a", 0.4407, 0.7455, 0.4403], ["V", "1a", 0.6031, 0.4037, 0.2443], ["V", "1a", 0.6277, 0.5116, 0.9421], ["V", "1a", 0.7201, 0.8578, 0.2346], ["V", "1a", 0.8309, 0.3109, 0.4659], ["V", "1a", 0.9146, 0.6457, 0.7519], ["V", "1a", 0.9428, 0.7552, 0.4477], ["O", "1a", -0.0023, 0.949, 0.5572], ["O", "1a", 0.0622, 0.2145, 0.1386], ["O", "1a", 0.0843, 0.3464, 0.4267], ["O", "1a", 0.095, 0.2857, 0.8849], ["O", "1a", 0.1417, 0.5518, 0.1242], ["O", "1a", 0.1473, 0.5817, 0.7691], ["O", "1a", 0.1725, 0.7008, 0.3913], ["O", "1a", 0.1969, 0.8777, 0.0788], ["O", "1a", 0.2738, 0.0808, 0.3433], ["O", "1a", 0.3441, 0.2766, 0.6238], ["O", "1a", 0.3677, 0.456, 0.3007], ["O", "1a", 0.3976, 0.5835, 0.9271], ["O", "1a", 0.4036, 0.5996, 0.5714], ["O", "1a", 0.4534, 0.8814, 0.8021], ["O", "1a", 0.4578, 0.81, 0.2622], ["O", "1a", 0.4842, 0.9455, 0.5533], ["O", "1a", 0.5465, 0.2088, 0.1373], ["O", "1a", 0.5568, 0.2922, 0.8818], ["O", "1a", 0.5961, 0.3451, 0.4219], ["O", "1a", 0.6402, 0.5534, 0.1257], ["O", "1a", 0.6522, 0.6006, 0.7765], ["O", "1a", 0.6879, 0.709, 0.3958], ["O", "1a", 0.75, 0.8732, 0.0774], ["O", "1a", 0.7735, 0.0784, 0.3439], ["O", "1a", 0.8141, 0.2856, 0.6165], ["O", "1a", 0.8636, 0.4439, 0.2888], ["O", "1a", 0.8917, 0.5533, 0.9169], ["O", "1a", 0.9028, 0.6007, 0.5674], ["O", "1a", 0.9563, 0.8126, 0.2704], ["O", "1a", 0.9769, 0.865, 0.8168]], "relaxed_in": "r²SCAN+U (U = 1 eV on V)", "starting_structure": "a calculated one from the Alexandria database"}, "ground_state": {"method": "r²SCAN+U", "program": "dft", "energy_above_hull_meV_per_atom": 17, "magnetic_order": "ferromagnetic", "kind_of_order_is_decided_in_this_method": false}, "notes_on_the_results": {"notes": ["The polarisation would be the change from a reference, a non-polar structure halfway to the reversed crystal, and each one that DFT was given couldn't be relaxed, or changed too far as it relaxed. The search found only far references, which take a large shear, or a shift of over 1.2 Å for some atom or 0.56 Å as a root mean square. A real crystal may well not switch by so long a route.", "The remaining notes are on the crystal's structure and ground state.", "The magnetic order is undecided, since the lowest states are too close to rank with confidence."]}, "run_times": {"this_calculation": ["The learned potential PET-OMat, screening of polarisation-switching paths (44 atoms, 2 paths): 22 s on 4 vCPUs (AMD EPYC).", "r²SCAN+U relaxation, 10 runs (44 atoms, spin-polarised): from 46 s (36 k-points, 2 steps) to 21 min (45 k-points, 32 steps) on 16 vCPUs (Intel Xeon), summing to 1.7 h.", "r²SCAN+U single point, 4 runs (44 atoms, spin-polarised): from 97 s to 3.7 min (both of those: 72 k-points) on 16 vCPUs (Intel Xeon), summing to 11 min.", "r²SCAN+U relaxation, unconverged (44 atoms, 40 k-points, spin-polarised, 40 steps): 10 min on 16 vCPUs (AMD EPYC).", "Together these used 33 vCPU-hours."]}}